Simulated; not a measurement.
{"defect": "Si in place of Ga", "place": "3.0 Å into the amorphous InGaZnO₄ from interface 2, amorphous InGaZnO₄ over amorphous SiO₂", "stack": "amorphous SiO₂ on amorphous InGaZnO₄", "series": ["Si on the Ga site of amorphous InGaZnO₄ in a stack of amorphous SiO₂ on amorphous InGaZnO₄, by its depth at interface 2, amorphous InGaZnO₄ over amorphous SiO₂"], "model": "The clean cell has 245 atoms and is 11.0 × 11.0 Å in the plane. It repeats 14 Å of amorphous InGaZnO₄ and 12 Å of amorphous SiO₂, with no vacuum. The periodic stack has 14 Å of amorphous InGaZnO₄ and 12 Å of amorphous SiO₂, with two abrupt interfaces and no hydrogen. Both glasses were melted and quenched together, with walls to keep their cations from mixing, on the learned potential NEP89, and then annealed on the learned potential PET-MAD, while a restraint kept the layers from polarising along the normal. This one was chosen from 8 that r²SCAN relaxed, by their energies, gaps, built-in fields and odd coordinations. r²SCAN aged it by keeping whichever of 644 local disturbances lowered it, and relaxed its atoms and its period at a fixed area. The disorder of so small a cell leaves a built-in field of about 0.6 V/nm in the amorphous SiO₂, in r²SCAN. It is one model of many possible local structures.", "method": "Plane-wave PAW DFT in our DFT code, with waves that fade out about a cutoff of 510 eV and end at 561, the one k-point (¼, ¼, ¼) and 0.01 eV of Gaussian smearing. The meta-GGA r²SCAN and the screened hybrid HSE06 each relaxed all the atoms, at a fixed lattice. The learned potential PET-MAD, which knows no charge, relaxed 50 starts near this site and proposed 18 forms. Rough neutral single points, and then the relaxed states' orbitals, suggested which charges could be stable with the Fermi level between about -0.3 and 2.9 eV on HSE06's scale below. No charge past ±4 was tried, nor past ±2 in a cell that differs from the clean one only by an O atom or an added H. r²SCAN relaxed the likeliest forms, and some that were built by rule, with the charge +4, +3, +2, +1 or 0. In each charge that it held, it also relaxed any new form among the lowest two that another learned potential found from those forms and 32 or more distortions. That search had two rounds, whose starts and forms are counted together, repeats included. The second had more and other distortions, and handed up to twice as many forms to r²SCAN. HSE06 relaxed the lowest of them and further starts, with the charge +1 or 0. Each charge's lowest state was then solved again, in every functional, with a free spin and a search for lower electronic states. A charge counts only if it stays at the defect. Its periodic images are removed by this study's own solution of Komsa and Pasquarello's model, with a Gaussian charge and a fitted dipole between layers of calculated permittivity, lined up at the far atoms. As a check, HSE06 relaxed each state again in a cell of twice the area, without that search. A layer's band edges are calculated apart, in the same functional on a k-mesh, and lined up by the potential at its inner atoms. They are the bulk material's, and lack a thin layer's confinement, though a monolayer's are those of the lone sheet. A crystal's have r²SCAN's shift from spin–orbit coupling, which nothing else has, and a glass's lie in the tails of its bands. No energy has vibrations or temperature.", "known_errors": "Against 10 measured levels of dangling bonds at Si and SiC under SiO₂, HSE06 was 0.58 eV off on average (28% of the gap). That failed our check, as it did no better between like cases than predicting no change. On Si its +1/0 levels were on average 0.31 eV too low (28%), and its 0/−1 levels 0.13 eV too high (12%). On SiC those of a C adatom over a second-layer C, which may not be the measured centre, were 2.01 eV too high (62%). Against 46 measured levels of main-group defects in bulk crystals, placed in the middle of such stacks' channels, HSE06 gave a value for 43, and was 0.13 eV off on average (7% of the gap). That missed our marks, but beat predicting no change between like cases. Against 24 measured levels of transition metals placed likewise, HSE06 was 0.18 eV off on average (13% of the gap). That passed our check. Against 9 measured levels in insulators, which are less surely assigned, HSE06 gave a value for 7, and was 0.54 eV off on average (8% of the insulator's calculated gap), mostly too low. That missed our marks, but beat predicting no change between like cases. Against 36 measured valence offsets at insulators, HSE06 was 0.73 eV off on average (36% of their size), mostly too low. That missed our marks, but beat predicting no change between like cases. HSE06's isotropic hyperfine couplings were a median of 22% from 9 measured ones. That missed our marks, but beat predicting no change between like cases. This stack's HSE06 barrier for holes from amorphous InGaZnO₄ into amorphous SiO₂, as a mean over its interfaces, is 0.81 eV (51%) under one laboratory's measurement. A 4×4 k-mesh moved r²SCAN's formation energies of seven defects by up to 0.03 eV (about 1%) in a stack on Si that is 12 Å wide, and a Si vacancy's by 0.18 eV (about 5%) in one of 11 Å. The search for forms had one round unless the method says two, and it can miss a lower one, above all in a glass. After one round, a harder search put some charge over 0.1 eV lower in r²SCAN in 18 of 70 random defects, by 0.55 eV on average (19% of those formation energies) and up to 1.3. After two, a third round did so in 8 of 50 others, by 0.47 eV on average (23% of those formation energies) and up to 1.0. A state with fewer than two unpaired electrons had our DFT code's light search for lower electronic states, and its standard one lowered none of 180 such states. In 139 defects, VASP's r²SCAN levels on the same structures differed by 0.02 eV on average (0.8% of the first layer's HSE06 gap).", "notes": ["None of the other charges that were tried gave HSE06 a deep level in that range. This cell can't show a shallow level."], "conventions": "Edges, levels and orbitals count from each functional's own valence edge of amorphous InGaZnO₄, where that layer comes nearest to the defect. A formation energy has the Fermi level there, and exchanges atoms with Si and α-Ga. A solid element has its r²SCAN structure, a dense k-mesh, and no spin unless it's Cr, Mn, Fe, Co or Ni. A hybrid's energy for a metal is a doubtful zero, as the program often warned there of an unstable state, and its search lowered Co and Ni by 0.1 to 0.3 eV an atom. Atoms keep their numbers in the clean stack. The near atoms' places count from the defect's centre, with z across the layers. Each is at its periodic image nearest that, so a bond may cross the cell's edge. An IAO charge is an atom's charge in our DFT code's intrinsic atomic orbitals.", "the_site_in_the_clean_stack_in_HSE06": {"atoms": [{"atom": "Ga15", "bonds_angstrom": ["O 1.816", "O 1.825", "O 1.890", "O 1.902"], "bond_angles_degrees": [98.3, 105.6, 106.0, 106.7, 108.4, 129.8], "iao_charge": 1.02}]}, "band_edges_eV": {"HSE06": {"amorphous InGaZnO₄": {"valence": 0.0, "conduction": 2.62}, "amorphous SiO₂": {"valence": -1.17, "conduction": 6.3}}, "HISS": {"amorphous InGaZnO₄": {"valence": 0.0, "conduction": 3.55}, "amorphous SiO₂": {"valence": -1.33, "conduction": 7.21}}, "TASK": {"amorphous InGaZnO₄": {"valence": 0.0, "conduction": 2.47}, "amorphous SiO₂": {"valence": -1.39, "conduction": 7.11}}, "r²SCAN": {"amorphous InGaZnO₄": {"valence": 0.0, "conduction": 1.51}, "amorphous SiO₂": {"valence": -1.19, "conduction": 5.18}}}, "lowest held charges as the Fermi level rises through the gap of amorphous InGaZnO₄": {"HSE06": ["+1"], "HISS": ["+1"], "TASK": ["+1"], "r²SCAN": ["+1"]}, "charge_states": [{"charge": "+1", "formation_energy_eV": {"HSE06": -5.33, "HISS": -6.0, "r²SCAN": -4.38}, "in_HSE06": {"net_spin_moment_mu_B": 0, "atoms": [{"atom": "Si246", "bonds_angstrom": {"O134": 1.635, "O95": 1.636, "O218": 1.639, "O227": 1.671}, "bond_angles_degrees": [102.9, 106.5, 107.7, 109.8, 110.7, 119.1], "iao_charge": 1.67}, {"atom": "Zn59", "bonds_angstrom": {"O119": 1.938, "O90": 1.962, "O222": 1.998, "O117": 2.089}, "bond_angles_degrees": [83.8, 89.7, 91.6, 108.5, 134.8, 157.2], "iao_charge": 1.54, "iao_charge_in_the_clean_stack": 1.54}, {"atom": "O95", "bonds_angstrom": {"Si246": 1.636, "Zn42": 2.042, "Zn55": 2.069}, "bond_angles_degrees": [94.3, 106.8, 130.8], "iao_charge": -1.13, "iao_charge_in_the_clean_stack": -1.15}], "new_bonds_angstrom": {"O95–Si246": 1.64, "O134–Si246": 1.63, "O218–Si246": 1.64, "O227–Si246": 1.67}, "broken_bonds_angstrom": {"Zn59–O95": 2.96}, "largest_move_of_a_host_atom_angstrom": {"within 5 Å": 0.46, "beyond": 0.12}, "included_correction_for_periodic_images_eV": 0.02, "near_atoms_angstrom": {"Si246": [0.0, 0.0, 0.0], "O134": [-1.43, -0.34, -0.71], "O95": [1.03, 1.04, -0.74], "O218": [0.73, -1.44, 0.28], "O227": [-0.32, 0.76, 1.45], "Zn55": [1.17, 2.3, 0.89], "Zn44": [-2.76, -1.08, 0.52], "Zn43": [-1.67, -1.37, -2.38], "Zn42": [0.77, 2.22, -2.38], "In33": [0.05, -2.97, 1.65], "Zn46": [0.29, 0.01, 3.42], "O75": [-1.13, 2.55, -2.11], "In29": [2.27, -2.53, -0.82], "In40": [-2.26, 1.34, 2.46], "O232": [-2.02, -2.75, 1.22], "O222": [2.64, -1.02, -2.28], "O119": [3.47, -1.09, 0.42], "Zn59": [3.81, 0.08, -1.09], "O117": [4.78, 1.8, -0.4], "O90": [5.16, 0.15, -2.51]}}, "change of HSE06's formation energy in a cell of twice the area, eV": 0.02, "higher_forms_without_the_electronic_search": {"r²SCAN": [{"eV_higher": 1.43, "net_spin_moment_mu_B": 0, "new_bonds_angstrom": {"Ga10–O218": 2.0, "Zn46–O73": 2.15, "O75–Si246": 1.7, "O95–Si246": 1.64, "O134–Si246": 1.62, "O227–Si246": 1.64}, "broken_bonds_angstrom": {"In29–O119": 3.03, "Zn42–O75": 2.72, "Zn46–O227": 3.18, "Zn59–O95": 3.0}}]}}], "to_add_to_HSE06's_formation_energies_eV": {"with Si from amorphous SiO₂ that is in equilibrium with the element O": 8.58}, "charges_tried_and_not_held": {"HSE06": {"0": "an electron lay in the stack's own empty states, wholly or in part"}, "r²SCAN": {"+4": "a hole lay in the stack's own filled states, wholly or in part", "+3": "a hole lay in the stack's own filled states, wholly or in part", "+2": "the charge or a change of bonds went elsewhere in the stack", "0": "an electron lay in the stack's own empty states, wholly or in part"}}, "agreement_of_the_functionals": {"formation_energies_of_one_sign": "1 of 1"}, "run_times": ["r²SCAN relaxation in our DFT code, 12 runs (245 atoms): 89 to 827 s each on 16 vCPUs (AMD EPYC, AMD EPYC 9755, Intel Xeon).", "search of the defect's forms with the learned potential PET-MAD, 2 runs (245 atoms): 242 to 284 s each on 16 vCPUs (AMD EPYC).", "r²SCAN single point with a search for lower states in our DFT code, 2 runs (245 atoms): 126 to 293 s each on 16 vCPUs (AMD EPYC, Intel Xeon).", "r²SCAN rough single points on the proposed forms in our DFT code, 3 runs (245 atoms): 67 to 191 s each on 16 vCPUs (AMD EPYC, Intel Xeon).", "relaxations with a learned potential, and not DFT, 2 runs (245 atoms): 7 to 14 s each on one shared H100.", "HSE06 relaxation in our DFT code (245 atoms): 22 s on one H200.", "HSE06 single point with a search for lower states in our DFT code (245 atoms): 39 s on one H200.", "HSE06 relaxation in our DFT code, 2 runs (245 atoms): 280 to 1,942 s each on 16 vCPUs (AMD EPYC, AMD EPYC 9755).", "HSE06 single point with a search for lower states in our DFT code (245 atoms): 684 s on 32 vCPUs (Intel Xeon).", "HISS single point with a search for lower states in our DFT code (245 atoms): 1,720 s on 32 vCPUs (Intel Xeon).", "HISS single point with a search for lower states in our DFT code (245 atoms): 61 s on one H200.", "TASK single point with a search for lower states in our DFT code, 2 runs (245 atoms): 119 to 163 s each on 16 vCPUs (AMD EPYC).", "HSE06 relaxation in our DFT code, 2 runs (490 atoms): 27 to 42 s each on one H100."]}